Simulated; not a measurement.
{"material": "amorphous SiO₂/largely crystalline HfO₂ with an oxide layer of 50% Dy and 50% Ta", "family": "dipole layers between amorphous silica and largely crystalline hafnia", "design": {"dopant": "Ta", "codopant": "Dy", "share": 50}, "added_cations_1e14_per_cm2": {"Dy": 3.63, "Ta": 3.63}, "method": "Learned potentials made this structure. NEP89 quenched the two films, and PET-MAD relaxed them, and then, with every mass set to 25 u, melted the middle of the stack at 5000 K, held it at 3200 K for 4.5 ps, cooled it to 1400 K in 9 ps and then to 100 K, and relaxed it. r²SCAN in our DFT code at 500 eV (PAW, Γ point, dipole correction) then relaxed it for up to 12 steps, towards 0.12 eV/Å. Atoms tagged 0 stayed where the potentials put them, and those tagged 2 moved as one body. The undoped stacks' and crystalline oxides' values were calculated beforehand in our DFT code, with the same PAW files. A threshold shift is the vacuum step of a blank, which is the same stack with a layer of HfO₂, less this stack's. The learned potential is poor for open 4f shells, so it melted Y in place of Dy, and only the DFT relaxation tells the two apart. There Dy is trivalent, with its 4f electrons held in the core, so their levels are left out of the gap.", "check_against_measurements": "This method missed its check: for six elements, differences between mean shifts were 0.32 V off, where 0.25 was allowed and predicting no change gives 0.44. That supports a large change's direction, and not its size. The other quantities are unchecked. Measured with Dy alone, in other stacks: about −0.25 V from a 1 nm cap, of which an unknown share reached the interface (Van Elshocht et al., Journal of Vacuum Science and Technology B 27, 209, 2009).", "limits": "There is no silicon channel, gate metal or fixed charge, and the layer was put at the interface by hand. The potentials have no explicit long-range electrostatics. PET-MAD's energies favour large dipoles more than r²SCAN's do, so it probably exaggerates differences between layers. The slab's free faces can set its gap. The melt's height is fixed by an assumed volume for each oxide, which the added thickness mostly repeats.", "note": "This is one small glass. Its step scatters from glass to glass by 0.6 to 1.2 V, depending on the layer, so only the mean of many is a prediction. A state's shares are as our DFT code divides it among the atoms, and another division would give other shares.", "caution": "Some of these results are doubtful; see the notes after them.", "zero_of_the_shifts": "The blank only adds HfO₂ to HfO₂, which should shift nothing, yet its vacuum step lies 0.26 ± 0.05 V from that of the stack with no layer, for an unknown cause. So the zero of these shifts is unsure by about that much, and those from the blank were mostly more negative than the measured ones. This layer's mean shift is negative from the blank and positive from the stack with no layer, so the calculation doesn't show which way it moves a threshold.", "threshold_shift_of_all_cells_V": {"mean": -0.116, "standard_error": 0.074, "cells": 128, "mean_from_the_stack_with_no_layer": 0.149}, "r2SCAN": {"vacuum_step_hafnia_less_silica_eV": -1.472, "slab_gap_eV": 4.151, "highest_filled_state_shares": {"O": 0.95, "Si": 0.0, "Hf": 0.03, "Dy": 0.01, "Ta": 0.0}, "lowest_empty_state_shares": {"O": 0.39, "Si": 0.0, "Hf": 0.15, "Dy": 0.05, "Ta": 0.4}, "threshold_shift_V": -0.048, "largest_force_left_eV_per_angstrom": 0.086, "dopants": {"Dy": {"effective_coordination_number": 4.64, "oxygen_bond_angstrom": 2.215, "share_of_its_oxygens_on_Si": 0.42, "share_of_its_oxygens_on_Hf": 0.53}, "Ta": {"effective_coordination_number": 4.49, "oxygen_bond_angstrom": 1.896, "share_of_its_oxygens_on_Si": 0.16, "share_of_its_oxygens_on_Hf": 0.68}}, "Si_O_Si_bridges": 43, "oxygens_on_one_Si": 10, "O_O_bonds": 0}, "structure_from_the_learned_potentials": {"cell_angstrom": [10.5, 10.5, 30.0], "elements": "O Si O Si O O O Si O O Si Si O O Si Si O Si O Si O O O O O O Si O O Si Si O Si O O O O O O O O O Si O Si Si Si Si O O O O O O O O Si Si O O O O Si Si O O Si O O O O Si O O Hf O Hf O O O O O O O Hf Hf O Hf O O O O O O O O O O O Hf O Hf O O O Hf Hf O Hf O Hf O O O O Hf O O O O O Hf Hf Hf O Hf O Hf O O O O O Hf Hf O Hf Hf Hf O Hf O Hf O O O Dy Dy Ta O Ta Ta O O O O Ta O O O O O Dy O O O O Dy", "tags": "100110101110011100010110001110011100100000011001011110001000101100111110121121111111111222122111222222212111222122212121222111112221211222211122111111111111111111111111", "positions_angstrom": [[5.806, 1.135, 12.484], [8.084, 5.656, 6.812], [2.458, 1.23, 8.008], [0.676, 1.311, 12.273], [4.082, 6.216, 10.177], [4.621, 7.228, 5.717], [2.424, 2.906, 10.076], [8.967, 0.831, 7.396], [3.786, 6.878, 12.697], [6.973, 8.558, 11.149], [2.774, 3.375, 11.576], [7.81, 8.662, 7.013], [7.625, 8.585, 8.646], [8.549, 6.6, 10.924], [3.017, 6.307, 11.414], [6.895, 9.518, 9.822], [8.011, 5.58, 8.44], [2.859, 3.557, 5.979], [8.404, 7.239, 6.485], [9.902, 4.544, 14.45], [5.014, 1.647, 7.455], [0.568, 5.719, 14.662], [9.874, 2.119, 11.815], [6.356, 9.006, 6.381], [0.539, 3.223, 8.177], [4.599, 8.04, 8.18], [6.659, 1.701, 11.205], [9.334, 4.255, 10.29], [5.053, 7.591, 14.853], [5.016, 5.669, 6.131], [3.93, 6.607, 8.606], [0.484, 0.524, 13.701], [1.234, 7.4, 9.417], [2.264, 4.908, 11.734], [9.648, 1.973, 6.448], [4.716, 5.544, 7.709], [0.91, 0.348, 10.991], [10.43, 6.488, 9.164], [6.643, 5.344, 6.047], [5.637, 10.237, 8.97], [2.336, 6.854, 8.364], [2.965, 3.714, 7.59], [6.07, 1.26, 8.602], [7.48, 0.427, 10.544], [3.893, 8.088, 13.784], [10.417, 3.417, 6.658], [4.815, 8.59, 6.651], [8.534, 8.093, 11.541], [9.85, 0.458, 8.691], [9.457, 9.162, 10.753], [7.145, 9.694, 13.832], [1.906, 2.348, 12.539], [1.8, 7.275, 10.942], [3.967, 4.629, 5.384], [7.546, 1.38, 7.954], [0.984, 8.976, 9.256], [5.766, 10.394, 13.58], [3.644, 0.997, 6.866], [3.87, 9.921, 6.436], [9.304, 4.615, 6.427], [4.262, 3.305, 12.092], [1.226, 3.705, 5.675], [9.077, 5.736, 9.67], [9.048, 3.482, 11.677], [8.76, 9.914, 6.608], [3.258, 1.998, 5.619], [0.001, 10.062, 9.892], [4.542, 9.428, 13.107], [5.831, 2.209, 9.9], [9.491, 4.43, 12.898], [1.789, 5.319, 20.133], [2.073, 2.758, 8.543], [3.182, 2.898, 19.163], [3.211, 9.08, 22.794], [10.327, 6.512, 20.393], [8.389, 7.245, 20.686], [1.459, 7.966, 23.08], [4.921, 7.743, 20.978], [1.486, 7.696, 20.96], [4.952, 2.516, 20.933], [0.848, 10.22, 16.244], [0.062, 3.138, 15.024], [4.919, 9.106, 17.102], [4.533, 5.309, 20.115], [3.221, 1.277, 20.458], [4.977, 9.099, 19.22], [8.815, 8.672, 16.339], [10.209, 0.053, 24.182], [8.458, 4.15, 24.609], [4.957, 4.15, 24.616], [1.529, 10.474, 20.395], [8.461, 1.345, 24.558], [1.461, 9.404, 24.606], [6.108, 7.348, 18.709], [5.361, 4.889, 17.375], [6.886, 9.814, 18.995], [10.208, 9.08, 22.793], [8.458, 9.402, 24.608], [4.958, 6.593, 24.559], [3.21, 5.3, 24.185], [10.206, 1.303, 22.598], [3.211, 0.05, 24.185], [1.456, 6.594, 24.551], [8.463, 2.369, 21.018], [1.455, 1.346, 24.555], [1.226, 3.512, 19.067], [10.179, 0.874, 20.528], [3.047, 6.684, 16.427], [6.709, 0.051, 24.185], [3.211, 3.83, 22.794], [8.457, 2.715, 23.083], [8.554, 10.294, 20.922], [6.705, 3.831, 22.795], [3.211, 1.304, 22.603], [4.959, 9.401, 24.612], [4.245, 0.569, 16.667], [6.704, 6.554, 22.603], [1.263, 4.763, 17.455], [6.706, 9.082, 22.793], [1.421, 2.471, 20.952], [10.208, 6.553, 22.598], [8.458, 7.966, 23.082], [6.707, 5.299, 24.187], [8.638, 8.85, 18.306], [10.272, 7.618, 18.739], [8.439, 3.367, 19.22], [6.847, 6.548, 16.294], [4.983, 7.04, 16.888], [1.462, 4.152, 24.608], [3.21, 6.554, 22.601], [4.962, 1.344, 24.561], [5.335, 0.695, 14.939], [8.46, 6.592, 24.552], [5.166, 3.454, 18.989], [6.516, 6.409, 20.434], [10.21, 3.828, 22.793], [4.959, 7.963, 23.084], [1.46, 2.715, 23.081], [10.21, 5.3, 24.182], [3.294, 7.709, 18.972], [6.865, 0.806, 20.582], [10.121, 2.247, 19.033], [4.958, 2.713, 23.085], [6.707, 1.305, 22.601], [2.904, 1.305, 15.257], [9.894, 4.738, 19.647], [7.559, 7.856, 14.732], [0.371, 8.954, 14.472], [1.1, 1.531, 15.691], [6.779, 2.12, 19.084], [3.161, 6.548, 20.502], [2.001, 5.28, 15.87], [7.516, 2.955, 11.747], [3.421, 0.034, 18.576], [4.931, 2.176, 17.338], [4.93, 10.478, 20.68], [6.989, 4.609, 16.19], [3.084, 4.05, 15.114], [1.412, 2.165, 17.335], [8.606, 5.188, 15.164], [9.079, 8.004, 13.082], [9.952, 10.196, 18.694], [4.502, 2.702, 14.098], [2.393, 8.418, 14.296], [8.067, 3.55, 17.247], [6.222, 3.752, 14.793], [6.942, 4.645, 19.734], [1.444, 9.256, 18.613]]}, "structure_after_r2SCAN": {"cell_angstrom": [10.5, 10.5, 30.0], "elements": "O Si O Si O O O Si O O Si Si O O Si Si O Si O Si O O O O O O Si O O Si Si O Si O O O O O O O O O Si O Si Si Si Si O O O O O O O O Si Si O O O O Si Si O O Si O O O O Si O O Hf O Hf O O O O O O O Hf Hf O Hf O O O O O O O O O O O Hf O Hf O O O Hf Hf O Hf O Hf O O O O Hf O O O O O Hf Hf Hf O Hf O Hf O O O O O Hf Hf O Hf Hf Hf O Hf O Hf O O O Dy Dy Ta O Ta Ta O O O O Ta O O O O O Dy O O O O Dy", "tags": "100110101110011100010110001110011100100000011001011110001000101100111110121121111111111222122111222222212111222122212121222111112221211222211122111111111111111111111111", "positions_angstrom": [[5.694, 1.147, 12.452], [8.084, 5.656, 6.812], [2.458, 1.23, 8.008], [0.694, 1.38, 12.17], [4.063, 6.197, 10.17], [4.621, 7.228, 5.717], [2.434, 2.874, 10.064], [8.967, 0.831, 7.396], [3.725, 6.797, 12.704], [6.933, 8.558, 11.132], [2.783, 3.405, 11.529], [7.81, 8.662, 7.013], [7.625, 8.585, 8.646], [8.557, 6.649, 10.919], [2.98, 6.28, 11.39], [6.879, 9.52, 9.813], [8.011, 5.58, 8.44], [2.859, 3.557, 5.979], [8.404, 7.239, 6.485], [9.566, 4.513, 14.431], [5.014, 1.647, 7.455], [0.205, 5.701, 14.697], [10.002, 2.28, 11.648], [6.356, 9.006, 6.381], [0.539, 3.223, 8.177], [4.599, 8.04, 8.18], [6.611, 1.679, 11.215], [9.258, 4.287, 10.242], [4.911, 7.764, 14.801], [5.016, 5.669, 6.131], [3.93, 6.607, 8.606], [0.312, 0.587, 13.534], [1.23, 7.401, 9.41], [2.173, 4.899, 11.653], [9.648, 1.973, 6.448], [4.716, 5.544, 7.709], [0.946, 0.367, 10.938], [10.43, 6.488, 9.164], [6.643, 5.344, 6.047], [5.637, 10.237, 8.97], [2.336, 6.854, 8.364], [2.965, 3.714, 7.59], [6.07, 1.26, 8.602], [7.459, 0.414, 10.558], [3.831, 8.13, 13.632], [10.417, 3.417, 6.658], [4.815, 8.59, 6.651], [8.472, 8.119, 11.568], [9.85, 0.458, 8.691], [9.482, 9.187, 10.841], [6.973, 9.799, 13.925], [1.991, 2.313, 12.517], [1.789, 7.292, 10.94], [3.967, 4.629, 5.384], [7.546, 1.38, 7.954], [0.984, 8.976, 9.256], [5.58, 10.391, 13.515], [3.644, 0.997, 6.866], [3.87, 9.921, 6.436], [9.304, 4.615, 6.427], [4.25, 3.397, 12.077], [1.226, 3.705, 5.675], [9.058, 5.777, 9.665], [8.998, 3.514, 11.619], [8.76, 9.914, 6.608], [3.258, 1.998, 5.619], [-0.002, 10.059, 9.89], [4.519, 9.362, 12.811], [5.821, 2.206, 9.895], [9.31, 4.489, 12.848], [1.067, 5.259, 20.121], [2.073, 2.758, 8.543], [2.53, 2.857, 19.103], [2.498, 8.997, 22.738], [9.662, 6.478, 20.328], [7.673, 7.275, 20.574], [0.746, 7.883, 23.023], [4.187, 7.678, 20.925], [0.793, 7.616, 20.97], [4.307, 2.434, 20.862], [0.228, 10.027, 15.983], [-0.291, 3.084, 14.952], [4.266, 9.019, 17.072], [3.833, 5.29, 19.982], [2.529, 1.22, 20.377], [4.181, 9.044, 19.182], [7.739, 8.698, 16.834], [9.496, -0.03, 24.126], [7.745, 4.067, 24.552], [4.244, 4.067, 24.56], [0.862, 10.438, 20.265], [7.748, 1.261, 24.501], [0.748, 9.321, 24.55], [5.446, 7.328, 18.677], [4.898, 4.83, 17.27], [6.017, 9.862, 19.008], [9.495, 8.997, 22.737], [7.744, 9.319, 24.552], [4.245, 6.51, 24.503], [2.497, 5.217, 24.128], [9.493, 1.22, 22.542], [2.498, -0.034, 24.129], [0.743, 6.511, 24.495], [7.756, 2.294, 20.96], [0.742, 1.263, 24.499], [0.576, 3.484, 19.02], [9.515, 0.841, 20.438], [2.734, 6.637, 16.248], [5.996, -0.032, 24.128], [2.498, 3.747, 22.737], [7.744, 2.632, 23.026], [7.829, 10.21, 20.691], [5.992, 3.748, 22.739], [2.498, 1.22, 22.546], [4.246, 9.318, 24.556], [3.776, 0.488, 16.6], [5.99, 6.471, 22.546], [0.96, 4.66, 17.407], [5.993, 8.999, 22.736], [0.739, 2.42, 20.895], [9.495, 6.469, 22.542], [7.744, 7.882, 23.026], [5.994, 5.216, 24.13], [7.881, 8.912, 18.753], [9.668, 7.686, 18.797], [7.771, 3.342, 19.186], [6.442, 6.402, 16.157], [4.645, 7.02, 16.761], [0.748, 4.069, 24.552], [2.497, 6.47, 22.545], [4.249, 1.261, 24.505], [4.832, 0.564, 14.813], [7.747, 6.508, 24.496], [4.498, 3.443, 18.865], [5.786, 6.352, 20.381], [9.497, 3.745, 22.737], [4.246, 7.88, 23.027], [0.747, 2.631, 23.025], [9.497, 5.217, 24.125], [2.482, 7.711, 18.955], [6.066, 0.818, 20.506], [9.46, 2.259, 19.017], [4.245, 2.63, 23.029], [5.994, 1.222, 22.545], [2.375, 1.224, 15.31], [9.216, 4.761, 19.456], [7.324, 7.964, 14.908], [0.321, 8.983, 14.027], [0.555, 1.416, 15.652], [6.088, 2.119, 19.012], [2.438, 6.52, 20.441], [1.675, 5.204, 15.818], [7.53, 2.872, 11.76], [2.789, 0.038, 18.461], [4.33, 2.176, 17.212], [4.143, 10.407, 20.677], [6.549, 4.483, 16.089], [2.701, 3.974, 15.005], [0.717, 1.951, 17.345], [8.232, 5.028, 15.14], [8.912, 8.046, 13.138], [9.307, 10.255, 18.635], [4.077, 2.584, 14.046], [2.341, 8.536, 14.088], [7.539, 3.412, 17.206], [5.812, 3.597, 14.704], [6.276, 4.613, 19.712], [0.717, 9.318, 18.378]]}, "notes_on_the_results": {"known_limit": "Where our DFT code holds a lanthanide's 4f shell in the core, it uses pslibrary's PAW files with an added f projector. That projector was set by agreement with VASP, so a repeat in VASP isn't wholly independent. "}, "run_times": ["melt and quench of 2 cells with the learned potential PET-MAD, 64 runs (168 atoms): 2,017 to 6,355 s each on 4 vCPUs (AMD EPYC, Intel Xeon).", "r²SCAN relaxation in our DFT code, 128 runs (168 atoms): 111 to 1,017 s each on 16 vCPUs (AMD EPYC, Intel Xeon).", "HSE06 single point in our DFT code, 4 runs (168 atoms): 610 to 1,222 s each on 16 vCPUs (AMD EPYC, Intel Xeon)."]}